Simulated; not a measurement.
{"formula": "C16H10N4", "space_group": "P-1", "property": "effective masses", "method": {"name": "r²SCAN+rVV10 without spin–orbit coupling or phonons, as the bare bands' conductivity masses, averaged over each edge's carriers at 300 K", "program": "The DFT code and BoltzTraP2 26.3.1"}, "notes": ["A carrier's mass is the harmonic mean over directions.", "The distance to the next band is the least at one k-point, among the states within 0.1 eV of the edge.", "Coordinates of k are in the reciprocal axes of the conventional cell."], "caution": "Some of these results are doubtful; see the notes after them.", "structure": {"cell": {"a": 3.793, "b": 8.28, "c": 9.179, "alpha": 99.14, "beta": 89.8, "gamma": 103.14}, "sites": [["C", "2i", 0.012, 0.0182, 0.1516], ["C", "2i", 0.2181, 0.1255, 0.935], ["C", "2i", 0.2322, 0.1446, 0.0887], ["C", "2i", 0.271, 0.1401, 0.6885], ["C", "2i", 0.2487, 0.5618, 0.2908], ["C", "2i", 0.399, 0.2269, 0.8318], ["C", "2i", 0.3543, 0.6199, 0.1595], ["C", "2i", 0.3897, 0.6584, 0.425], ["H", "2i", 0.1262, 0.082, 0.3884], ["H", "2i", 0.0567, 0.4427, 0.2895], ["H", "2i", 0.2486, 0.5467, 0.0538], ["H", "2i", 0.308, 0.6142, 0.5278], ["H", "2i", 0.4103, 0.2519, 0.1551], ["N", "2i", 0.0291, 0.9939, 0.7001], ["N", "2i", 0.371, 0.1935, 0.562]], "relaxed_in": "r²SCAN+rVV10", "starting_structure": "a measured one from the Crystallography Open Database"}, "values": {"electron_mass_mₑ": 1.6, "electron_masses_by_direction_mₑ": {"at 12° from [11−1]": 0.74, "at 19° from a": 2.2, "at 3° from [011]": 11}, "electron_density_of_states_mass_mₑ": 2.5, "effective_density_of_conduction_states_at_300_K_per_cm3": 1e+20, "conduction_bottom_at": "zone-boundary point k = (0, 0.5, 0)", "distance_to_the_next_conduction_band_eV": 0.88, "hole_mass_mₑ": 4.1, "hole_masses_by_direction_mₑ": {"at 6° from a": 1.6, "at 9° from b": 13, "at 5° from the normal to the ab plane": 33}, "hole_density_of_states_mass_mₑ": 5.5, "effective_density_of_valence_states_at_300_K_per_cm3": 3.2e+20, "valence_top_at": "zone-boundary point k = (0, 0.5, 0)", "distance_to_the_next_valence_band_eV": 0.67}, "ground_state": {"method": "r²SCAN+rVV10", "program": "dft", "energy_above_hull_meV_per_atom": 167, "magnetic_order": "none"}, "notes_on_the_results": {"notes": ["The remaining notes are on the crystal's structure and ground state.", "Its volume ends 6% smaller and its cell's a ends 8% shorter than in the measured structure from which it began. The calculation leaves out thermal and zero-point expansion.", "In our tests on crystals of molecules, so narrow a gap in r²SCAN+rVV10 was typically 25 to 40% narrower than HSE06's, which may itself be too narrow."], "on_the_method": {"known_error": "We have no test on crystals of molecules or on bands as narrow as its holes', whose masses depend strongly on the functional, and whose real carriers often hop as small polarons."}}, "run_times": {"this_property": ["r²SCAN+rVV10 single point with band energies, 5 runs (30 atoms, 36 k-points): from 7 s (bands at 289 k-points) to 22 s (bands at 262 k-points) on 16 vCPUs, summing to 65 s.", "BoltzTraP2, band interpolation and Boltzmann transport (30 atoms, 2 bands, 636 irreducible k-points): 8 s on 4 vCPUs (Intel Xeon).", "Together these used 18 vCPU-minutes."]}}